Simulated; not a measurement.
{"formula": "Ba2CuFe2F14", "space_group": "C2/c", "property": "band gap and magnetic moments under pressure", "method": {"name": "r²SCAN+U (U = 2.5 eV on Fe), from cells of slightly less and more volume with the shape and atoms relaxed, at 0 K", "program": "dft", "known_error": "In our tests of r²SCAN on nine mostly stiff crystals without moments, the gap's dE/d ln V was on average 1.0 eV from the measured one and its dE/dP 7 meV per GPa, though a soft crystal's error per GPa can be many times that, and those tests say nothing of a magnet's slopes."}, "notes": ["The remaining notes are on the crystal's structure and ground state.", "r²SCAN+U can choose the wrong magnetic order, or give one to a crystal that really has none."], "caution": "Some of these results are doubtful; see the notes after them.", "structure": {"cell": {"a": 13.963, "b": 5.136, "c": 15.174, "beta": 93.85}, "sites": [["Ba", "8f", 0.181, 0.4916, 0.1245], ["Cu", "4a", 0, 0, 0], ["Fe", "8f", 0.1175, 0.5061, 0.3749], ["F", "8f", -0.0052, 0.4662, 0.833], ["F", "8f", 0.0771, 0.0396, 0.1037], ["F", "8f", 0.0693, 0.3105, 0.4795], ["F", "8f", 0.1446, 0.2126, 0.315], ["F", "8f", 0.1, 0.1907, 0.9443], ["F", "8f", 0.1814, 0.2998, 0.7884], ["F", "8f", 0.2352, 0.4818, 0.4414]], "relaxed_in": "r²SCAN+U (U = 2.5 eV on Fe)", "starting_structure": "a calculated one from the Materials Project"}, "values": {"gap_slope_with_pressure_meV_per_GPa": null, "gap_slope_with_log_volume_eV": null, "least_direct_gap_slope_with_log_volume_eV": null, "log_moment_slope_with_log_volume": -0.06, "hydrostatic_bulk_modulus_GPa": 36.2}, "ground_state": {"method": "r²SCAN+U", "program": "dft", "energy_above_hull_meV_per_atom": 45, "band_gap_eV": 0.06, "magnetic_order": "ferrimagnetic", "kind_of_order_is_decided_in_this_method": false}, "notes_on_the_results": {"notes": ["With 1% less and more volume (steps of 0.01 in ln V), and the shape and atoms relaxed, in the same magnetic order, the pressure changes by +0.37 and −0.36 GPa, which is a bulk modulus of 36.2 GPa. Each 1% of volume changes a by 0.26%, b by 0.29% and c by 0.44%, and the angles too.", "The r²SCAN+U gap falls under 0.05 eV, which counts as none, when squeezed, so no slope is given. From the squeezed cell to the stretched one, the conduction bands begin 0.044, 0.056 and 0.067 eV above the top of the valence bands.", "The integral of the spin density's size, which is 0.57 μB per atom, changes by +0.07% when squeezed and by −0.05% when stretched, so d ln m/d ln V is −0.06. The net moment doesn't change.", "In this method a strain lowers the structure's energy, so it is mechanically unstable, and these results are for it with its symmetry kept.", "The remaining notes are on the crystal's structure and ground state.", "The crystal's relaxation moved far from the starting structure.", "The magnetic order is undecided, since the lowest states are too close to rank with confidence.", "The crystal has moments on Cu, which has no U, and in our tests on such compounds so narrow a gap in r²SCAN+U was typically a seventh of HSE06's."]}, "run_times": {"this_property": ["r²SCAN+U relaxation in a fixed cell, 9 runs (38 atoms, 180 k-points, spin-polarised): from 2.5 min (2 steps) to 7.5 min (6 steps) on 16 vCPUs (Intel Xeon), summing to 37 min.", "r²SCAN+U single point with band energies, 3 runs (38 atoms, 180 k-points, spin-polarised): from 2.9 min (bands at 158 k-points) to 6.5 min (bands at 160 k-points) on 16 vCPUs, summing to 14 min.", "Together these used 14 vCPU-hours."]}}